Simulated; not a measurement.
{"formula": "FeAs4", "space_group": "C222_1", "property": "spin–orbit splittings at the band edges", "method": {"name": "r²SCAN with spin–orbit coupling", "program": "dft", "known_error": "In our tests on 11 semiconductors with no atom heavier than tellurium, r²SCAN's split-off energies were typically 5% under the measured ones (in Carrier and Wei, arXiv:cond-mat/0403409), while its gaps are usually too narrow, and its spin splittings have had only one test against measurement (Sakano et al., arXiv:1205.3005)."}, "notes": ["The bands, and so the gap, were made self-consistent with spin–orbit coupling, with no atom moved.", "Coordinates of k are in the reciprocal axes of the conventional cell.", "The remaining notes are on the crystal's structure and ground state.", "r²SCAN puts the magnetic metals Cr, Fe and Co too low in energy beside many of their compounds, so one that has been made can seem unstable, most of all where that element is among its competing phases."], "caution": "The crystal's structure or ground state is in some doubt; see the notes after the results.", "values": {"r²SCAN_gap_without_the_coupling_eV": 0.57, "r²SCAN_gap_with_the_coupling_eV": 0.54, "valence_top_at": "near k = (0.43, 0, 0)", "conduction_bottom_at": "near k = (0, 1, 0.34)", "valence_spin_splitting_meV": 16, "conduction_spin_splitting_meV": 30}, "structure": {"cell": {"a": 5.389, "b": 10.97, "c": 5.931}, "sites": [["Fe", "4b", 0, 0.1787, 0.25], ["As", "8c", 0.1815, 0.1881, 0.6242], ["As", "8c", 0.2189, 0.4772, 0.7022]], "relaxed_in": "r²SCAN", "starting_structure": "a calculated one from the Alexandria database"}, "ground_state": {"method": "r²SCAN", "program": "dft", "energy_above_hull_meV_per_atom": 30, "magnetic_order": "none"}, "notes_on_the_results": {"notes": ["Without the coupling, neither edge is a threefold level that lies clear of the other bands, so no split-off energy is given.", "Spins at the valence edge: the band's two branches lie 16 meV apart, with their spins along [1 0 0]. The edge is a valley away from the k-points at which time reversal makes them meet, so it has no linear coefficient. Of such points the band comes nearest to the edge at the zone-boundary point k = (0, 1, 0), 40 meV lower, near which its branches part by 2αk, with α of 0.06 eV Å along [0 1 0] and under 0.05 across it.", "Spins at the conduction edge: the band's two branches lie 30 meV apart. The edge lies 0.165 Å⁻¹ from the zone-boundary point k = (0, 1, 0.5), where time reversal makes them meet, and 120 meV lower than the band there. That is more than the splitting, so the edge has been moved by something else, and no linear coefficient describes it. Close to that point the band's branches part by 2αk, with α of 1.17 eV Å along [0 0 1] and next to nothing across it, which doesn't count as the edge's.", "The remaining notes are on the crystal's structure and ground state.", "Another structure of this formula, one built by analogy with a form of FeP₄, in space group C2/c, lies 13 meV per atom below the crystal.", "At its size, the gap in r²SCAN is typically 20 to 40% too narrow, by our tests, and can be under half the real one."]}, "run_times": {"this_property": ["r²SCAN+SOC single point with band energies (10 atoms, 96 k-points, with a search for the band edges over many further k-points): 41 s on 16 vCPUs (AMD EPYC)."]}}